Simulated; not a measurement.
{"formula": "CuZnF4", "space_group": "Cmmm", "property": "relaxed structure and formation energy", "method": {"name": "r²SCAN", "program": "dft", "known_error": "On oxides and halides in our tests, it missed measured formation enthalpies by 0.07 eV per atom and volumes by 1% on average. Its competing phases and elements may have used any of our builds. Put on one zero, their energies agreed within 0.13 meV per atom in nine of ten, but about one magnetic run in fifty ended in another state."}, "notes": ["A learned potential took the relaxation's first steps, and DFT finished it. No distortion of lower symmetry was looked for, except any that an order of spins or orbitals brings, so the crystal may be unstable against one.", "The hull is built from a list of measured and predicted phases of these elements, in the same method. Most of those were relaxed by a learned potential and then loosely by DFT, which in a few left the potential's cell as it was.", "In our tests the cohesive energies of 22 transition metals missed by 0.4 eV per atom on average, and a compound carries its elements' errors in proportion.", "A label such as F1 counts that element's sites, in the structure's order.", "The formation energy is relative to fcc Cu, hcp Zn and F₂ molecules.", "Its gap is called direct or indirect in the zone of the magnetic cell, which is twice as large as the crystal's primitive cell and folds its bands.", "r²SCAN can choose the wrong magnetic order, or give one to a crystal that really has none."], "caution": "Some of these results are doubtful; see the notes after them.", "structure": {"cell": {"a": 6.562, "b": 6.396, "c": 3.232}, "sites": [["Cu", "2a", 0, 0, 0], ["Zn", "2c", 0.5, 0, 0.5], ["F", "4h", 0.2019, 0, 0.5], ["F", "4i", 0, 0.2958, 0]], "relaxed_in": "r²SCAN", "before_relaxation": {"source": "a calculated one from the Open Quantum Materials Database", "space_group": "Cmmm", "cell": {"a": 6.408, "b": 6.435, "c": 3.183}, "sites": [["Cu", "2a", 0, 0, 0], ["Zn", "2c", 0.5, 0, 0.5], ["F", "4h", 0.1946, 0, 0.5], ["F", "4i", 0, 0.3018, 0]]}}, "values": {"formation_energy_eV_per_atom": -2.187, "energy_above_hull_meV_per_atom": 24, "cohesive_energy_eV_per_atom": 3.67, "band_gap_eV": 0.7, "gap_is_direct": true, "least_direct_gap_eV": 0.7, "density_g_per_cm3": 5.02, "volume_Å3_per_atom": 11.3, "magnetic_order": "antiferromagnetic", "kind_of_order_is_decided_in_this_method": true, "net_moment_μB_per_formula_unit": 0.0, "dimensions_of_bonding": 3, "is_polar": false, "nearest_neighbours_Å": {"Cu–F": 1.89, "Zn–F": 1.96}, "neighbours": {"Cu": "6 F (2 at 1.89 and 4 at 2.09 Å) [CuF₆ octahedron, uneven bonds, angles 79 to 101°]", "Zn": "6 F (2 at 1.96 and 4 at 2.08 Å) [ZnF₆ octahedron, angles 78 to 102°]", "F1": "1 Zn at 1.96 Å and 2 Cu at 2.09 Å", "F2": "1 Cu at 1.89 Å and 2 Zn at 2.08 Å"}, "shortest_distances_of_other_pairs_Å": {"Cu–Cu": 3.23, "Zn–Zn": 3.23, "Cu–Zn": 3.58}, "lowest_mixture_of_other_formulas": [{"formula": "CuF2", "space_group": "P2_1/c", "share_of_atoms": 0.5, "formation_energy_eV_per_atom": -1.833, "structure_is_from": "the Materials Project"}, {"formula": "ZnF2", "space_group": "P4_2/mnm", "share_of_atoms": 0.5, "formation_energy_eV_per_atom": -2.591, "structure_is_from": "the Materials Project"}], "energy_above_that_mixture_meV_per_atom": 24}, "notes_on_the_results": {"notes": ["Through its 6 F, Cu shares edges with 2 Cu, and corners with 8 Zn. Through its 6 F, Zn shares edges with 2 Zn, and corners with 8 Cu.", "Another structure of this formula, one from the Materials Project in space group C2/c, lies 10 meV per atom above the crystal.", "Without a U, the gap in r²SCAN of a compound with moments on an open d shell can be several times too narrow."]}, "run_times": {"relaxation_and_ground_state": ["The learned potential PET-MAD, first guess at the structure, which DFT may not use (6 atoms): 10 s on 4 vCPUs (AMD EPYC).", "r²SCAN single point, 12 runs: from 5 s (6 atoms, 250 k-points, light settings) to 13 s (6 atoms, 512 k-points, spin-polarised) on 4 vCPUs, summing to 1.8 min.", "r²SCAN single point, 3 runs (spin-polarised): from 5 s (12 atoms, 192 k-points, light settings) to 9 s (24 atoms, 96 k-points, light settings) on 16 vCPUs (AMD EPYC), summing to 22 s.", "r²SCAN relaxation (6 atoms, 300 k-points, spin-polarised, 6 steps): 19 s on 4 vCPUs (Intel Xeon).", "r²SCAN single point with band energies, 2 runs (12 atoms, 256 k-points, spin-polarised): 11 s (bands at 28 k-points) and 18 s (bands at 252 k-points) on 16 vCPUs (AMD EPYC).", "Together these used 23 vCPU-minutes."]}}